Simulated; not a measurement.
{"material": "amorphous Zn₃₄In₃₀Zr₂₅Ga₁₁ oxide", "nominal_atomic_percent": {"Ga": 4.48, "In": 12.22, "O": 59.27, "Zn": 13.85, "Zr": 10.18}, "how_its_cells_were_made": "The learned potential PET-MAD-S 1.6 cooled 6 melts of about 100 atoms (starting temperature 3600 to 4200 K) at 80 to 270 K/ps, with its pressure corrected to DFT's, to 45% of their starting temperature, and then to 300 K in a few ps. VASP, in r²SCAN+rVV10 without spin, then relaxed each glass's atoms and volume at 0 K. Springs kept the hot anions from pairing. So fast a quench leaves more disorder than a real glass has, and the composition may really crystallise or unmix.", "cell": "Number 1 of 6. One cell's values scatter about the glass's.", "atoms_in_the_cell": {"Ga": 4, "In": 12, "O": 58, "Zn": 14, "Zr": 10}, "structure": {"method": "A learned potential's quench, last relaxed in r²SCAN+rVV10 by our DFT code.", "cubic_cell_side_angstrom": 10.757, "positions_angstrom": {"Ga": [[3.67, 8.22, 6.61], [0.01, 5.83, 0.24], [4.34, 4.85, 6.31], [10.7, 4.06, 2.85]], "In": [[0.49, 7.89, 8.48], [6.58, 9.94, 5.74], [7.55, 1.62, 10.66], [5.17, 0.41, 8.62], [8.43, 10.04, 8.56], [1.43, 6.53, 5.22], [6.65, 3.95, 8.51], [8.25, 6.98, 8.65], [6.45, 6.74, 5.76], [6.81, 2.24, 5.9], [6.98, 4.58, 3.22], [9.52, 6.86, 3.25]], "O": [[8.1, 8.05, 2.36], [0.94, 2.23, 8.98], [10.33, 2.33, 3.47], [4.66, 6.66, 6.85], [5.29, 5.22, 4.62], [2.78, 9.32, 5.29], [5.46, 3.49, 6.84], [5.6, 4.91, 10.03], [3.92, 10.47, 10.25], [8.4, 10.43, 4.54], [2.57, 7.16, 3.55], [2.54, 9.36, 1.62], [5.74, 6.01, 2.25], [1.82, 4.14, 2.84], [8.08, 5.97, 4.71], [9.95, 6.56, 7.3], [8.97, 5.97, 10.44], [2.18, 2.11, 5.41], [2.86, 0.55, 3.33], [1.14, 1.06, 0.87], [4.39, 3.31, 2.76], [0.12, 7.07, 1.59], [7.98, 8.72, 6.89], [0.03, 3.76, 6.8], [5.14, 1.09, 1.44], [10.73, 4.07, 0.84], [5.74, 2.29, 9.62], [6.89, 3.38, 1.23], [6.73, 7.48, 9.97], [3.73, 7.32, 9.69], [3.55, 1.2, 7.52], [3.13, 4.33, 7.87], [8.43, 3.26, 9.52], [10.66, 9.73, 2.32], [2.08, 7.34, 7.11], [5.22, 8.45, 1.33], [0.45, 10.65, 4.58], [1.15, 9.3, 9.93], [10.51, 9.57, 7.59], [9.41, 0.83, 9.49], [5.84, 8.36, 4.66], [8.24, 0.7, 1.58], [9.31, 8.51, 9.81], [0.03, 8.08, 4.62], [9.81, 1.03, 6.59], [3.18, 2.51, 10.71], [10.61, 5.29, 4.51], [7.23, 2.65, 3.96], [6.81, 10.49, 9.86], [3.71, 5.24, 1.02], [7.38, 5.66, 7.36], [4.72, 9.68, 7.0], [1.05, 6.21, 9.58], [8.98, 4.88, 2.46], [8.3, 3.36, 6.88], [5.32, 0.83, 4.91], [6.96, 0.64, 7.27], [2.8, 4.92, 5.23]], "Zn": [[2.93, 8.79, 10.51], [8.5, 4.3, 0.55], [2.59, 2.53, 3.49], [2.79, 5.95, 8.78], [1.88, 3.72, 6.49], [0.0, 8.8, 0.66], [5.76, 1.74, 3.1], [2.92, 2.54, 8.72], [8.15, 7.72, 0.53], [5.7, 10.09, 0.62], [6.23, 7.92, 2.86], [1.25, 2.89, 0.19], [0.56, 0.39, 9.83], [0.24, 1.8, 5.25]], "Zr": [[4.87, 3.47, 0.61], [5.14, 6.7, 0.2], [9.28, 5.06, 6.2], [1.68, 9.24, 3.41], [9.51, 0.48, 2.97], [9.91, 9.66, 5.75], [3.67, 5.36, 3.08], [3.07, 0.56, 1.2], [9.81, 2.36, 8.08], [3.46, 0.47, 5.63]]}}, "density": {"method": "The volume that VASP's r²SCAN+rVV10 gave after the learned potential's quench.", "known_error": "It was 4% from the measured density (root mean square) in 45 oxide glasses and dense films.", "g_per_cm3": 5.89}, "thermal_conductivity": {"method": "Calculated by the harmonic theory of Allen and Feldman, in r²SCAN+rVV10 without spin, by our plane-wave PAW DFT code. That relaxed the cell's atoms again at its volume, to 0.003 eV/Å, and found its force constants by perturbation theory, at 500 eV and Γ. They were interpolated to 4×4×4 wavevectors, with the long-ranged forces of the Born charges. A mode's diffusivity sums its couplings to the others by the heat flux, and we gave that sum's delta function a Gaussian's standard deviation of 1 meV, which is four spacings of the lower half of the modes. The modes have Bose–Einstein statistics, and the structure is frozen at every temperature. Anharmonicity, the long free paths of sound waves, any electrons' heat and a film's interfaces are left out.", "known_error": "It usually reads low, and it failed its check on films. For about 55 bulk oxide glasses at room temperature, it gave a median 0.8 of the measured value, and 0.65 to 1.1 for eight in ten. About a quarter of those were measured as diffusivities, which we multiplied by our own heat capacities. For 19 oxide and nitride films the median was 0.8 too, but that range was 0.5 to 1.6, and it predicted the changes between one laboratory's films no better than assuming none. In–Zn and In–Ga–Zn oxides read 0.45 to 0.75, and no oxide of Hf or Zr could be checked. Other temperatures are nearly unchecked, and the cold values can be much lower still, as Si₃N₄'s was at 100 K.", "at_300_k_w_per_m_k": 0.846, "along_x_y_and_z_at_300_k_w_per_m_k": [0.796, 0.878, 0.863], "by_temperature_w_per_m_k": {"100 K": 0.458, "150 K": 0.614, "200 K": 0.721, "250 K": 0.795, "300 K": 0.846, "400 K": 0.908, "500 K": 0.941, "600 K": 0.96}}, "dielectric_response": {"method": "Perturbation theory in r²SCAN+rVV10 by our DFT code, on a shifted 2×2×2 mesh, with the ions' part from the harmonic modes at Γ. One soft mode can dominate that part in a cell.", "known_error": "These weren't themselves checked against measurements. In 356 oxide cells both constants were a median 2% above those of a method in VASP, whose static constant erred by about 25% against measured oxides. That one was 1.6 to 1.8 times too high for five of nine films with much La or Zr, and only 0.4 to 0.6 of the four highest measured constants, those of Nb₂O₅, SrTa₂O₆, LaLuO₃ and a bismuth borate.", "electronic_dielectric_constant": 4.22, "static_dielectric_constant": 19.1, "mean_born_charges_e": {"Ga": 3.01, "In": 3.3, "O": -2.24, "Zn": 2.12, "Zr": 4.85}}, "notes_on_the_results": {"remarks": ["2 of the 6 melts showed Bragg peaks at first, and ended amorphous only when cooled again, faster."]}, "run_times": ["r²SCAN+rVV10 relaxation, perturbation theory with a field and Allen–Feldman sums in our DFT code (98 atoms): 548 s on 16 vCPUs (AMD EPYC)."]}